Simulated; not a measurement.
{"formula": "Pd2Se3", "space_group": "C2/m", "property": "orbital make-up of the electronic states", "method": {"name": "r²SCAN, with Löwdin's projections of the states", "program": "our DFT code", "known_error": "In our tests on 61 crystals, our DFT code and VASP agreed within 0.05 eV on a centre and 1 point on a share nine times in ten, but another choice of orbitals often changes a share by 10 to 60% of itself, and typically moves a centre by 0.1 eV, or by 0.3 for an early metal's d and 0.7 for a metal's p."}, "notes": ["Our DFT code projects the states on free atoms' orbitals, made orthogonal by Löwdin's method, and our own script averages over energy, so counts and shares are approximate.", "A shell's centre is the mean energy of the middle 80% of its filled states, over all its element's atoms, and its marks are the means around their 10% and 90% points. Its count includes its share of the bonds, so a formally empty shell has one too.", "Energies are from the Fermi level, and states are counted down to −12 eV, or −17 for Se 4p. A shell may have gaps between its marks, so its centre is a mean and needn't be a level. Weight in a distant band can pull a mark far out, and the centre too.", "Densities of states are of both spins, and are converged to about 5%, except beside narrow peaks and in dips. Those at the Fermi level are averaged over about 0.1 eV, so beside a steep edge they take in its tail.", "The rest of the states lies in shells that aren't named, such as most elements' outer s, or in no orbital, as between the atoms. Most metals' empty p shells aren't projected on, so their neighbours' counts and shares take in part of that weight.", "These states are calculated without spin–orbit coupling, which would split Se 4p."], "values": {"filled_shells": {"Pd 4d": {"electrons_per_atom": 8.9, "centre_eV": -3.32, "lower_mark_eV": -5.4, "upper_mark_eV": -1.6}, "Se 4p": {"electrons_per_atom": 4.3, "centre_eV": -3.57, "lower_mark_eV": -6.1, "upper_mark_eV": -0.9}}, "states_at_the_fermi_level_per_eV_per_atom": 0.34, "mean_states_per_eV_per_atom_in_ranges_from_the_fermi_level": {"−1.5 to 0 eV": 0.56, "−0.3 to 0 eV": 0.39, "0 to 0.3 eV": 0.34, "0 to 1.5 eV": 0.56}, "shares_at_the_fermi_level_percent": {"Se 4p": 57, "Pd 4d": 34, "the rest": 10}, "states_at_the_fermi_level_per_eV_per_atom_of_its_element": {"Pd 4d": 0.28, "Se 4p": 0.32}}, "structure": {"cell": {"a": 14.983, "b": 3.851, "c": 7.394, "beta": 100.15}, "sites": [["Pd", "2a", 0, 0, 0], ["Pd", "2d", 0, 0.5, 0.5], ["Pd", "4i", 0.2466, 0, 0.7402], ["Se", "4i", 0.1753, 0, 0.0736], ["Se", "4i", 0.3331, 0, 0.4635], ["Se", "4i", 0.4556, 0, 0.176]], "relaxed_in": "r²SCAN", "starting_structure": "a calculated one from the Open Quantum Materials Database"}, "ground_state": {"method": "r²SCAN", "program": "our DFT code", "energy_above_hull_meV_per_atom": 111, "magnetic_order": "none"}, "notes_on_the_results": {"notes": ["Within 1.5 eV of the Fermi level the density of states, per eV and atom and averaged over about 0.1 eV, is highest (0.94) at the lower end of that range. Within 1.5 eV of the Fermi level it is lowest (0.33) at +0.30 eV.", "The remaining notes are on the crystal's structure and ground state.", "Another structure of this formula, one from OQMD in space group Pmmn, lies 100 meV per atom below the crystal."]}, "run_times": {"this_property": ["Our DFT code, r²SCAN single point with density of states (10 atoms, 500 k-points, 2,916-point k-mesh for the density of states): 2.1 min on 16 vCPUs (Intel Xeon)."]}}